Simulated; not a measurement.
{"formula": "Hg2Sb3Cl", "space_group": "C2/c", "property": "electric field gradients and quadrupole couplings", "method": {"name": "r²SCAN+rVV10", "program": "dft", "known_error": "These runs use's own PAW data, which differ from the ground state's."}, "notes": ["The gradients are for atoms at rest. Vzz is the tensor's principal value of largest size. A coupling is the size of eQVzz/h, for the isotope's tabulated quadrupole moment Q (Stone, IAEA, INDC(NDS)-0833, 2021). A site's number counts its element's sites in the structure's order.", "Spin–orbit coupling is left out, which can move the gradients at and beside Hg and Sb. In our tests it moved some heavy elements' by next to nothing, and Bi's in Bi₂Se₃ by over half.", "We haven't compared a gradient at Hg with measurement, so the known error doesn't cover it.", "The remaining notes are on the crystal's structure and ground state.", "Without spin–orbit coupling, a narrow gap in r²SCAN+rVV10 of a compound of Sb, Te, Hg or Tl can be too wide as well as too narrow."], "caution": "Some of these results are doubtful; see the notes after them.", "values": {"sites": {"Hg": {"Vzz_1e21_V_per_m2": -54.2, "asymmetry": 0.27, "Vzz_axis": "towards a neighbouring Sb", "isotope": "201Hg", "quadrupole_coupling_size_MHz": 507, "highest_NQR_line_MHz": 257}, "Sb1": {"Vzz_1e21_V_per_m2": -15.4, "asymmetry": 0.94, "isotope": "121Sb", "quadrupole_coupling_size_MHz": 202, "highest_NQR_line_MHz": 53.9}, "Sb2": {"Vzz_1e21_V_per_m2": -18.8, "asymmetry": 0.61, "isotope": "121Sb", "quadrupole_coupling_size_MHz": 247, "highest_NQR_line_MHz": 69.6}, "Cl": {"Vzz_1e21_V_per_m2": -4.71, "asymmetry": 0.22, "isotope": "35Cl", "quadrupole_coupling_size_MHz": 9.3, "highest_NQR_line_MHz": 4.69}}}, "structure": {"cell": {"a": 7.982, "b": 10.436, "c": 9.075, "beta": 103.58}, "sites": [["Hg", "8f", 0.2281, 0.1461, 0.1491], ["Sb", "4e", 0, 0.297, 0.25], ["Sb", "8f", 0.1648, 0.4493, 0.4989], ["Cl", "4e", 0, 0.8295, 0.25]], "relaxed_in": "r²SCAN+rVV10", "starting_structure": "a calculated one, made by putting other elements into a structure from the Materials Project or the Crystallography Open Database and relaxing it with the learned potential PET-OMat"}, "ground_state": {"method": "r²SCAN+rVV10", "program": "dft", "energy_above_hull_meV_per_atom": 15, "magnetic_order": "none"}, "notes_on_the_results": {"notes": ["Where the asymmetry is near 1, Vzz's sign and axis say little."]}, "run_times": {"this_property": ["r²SCAN+rVV10 single point with electric field gradients (12 atoms, 120 k-points): 92 s on 4 vCPUs (Intel Xeon)."]}}